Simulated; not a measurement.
{"formula": "Zr2Pt9Bi", "space_group": "P4/mmm", "property": "relaxed structure and formation energy", "method": {"name": "r²SCAN", "program": "dft", "known_error": "On alloys and other crystals with few anions or none in our tests, it missed measured formation enthalpies by 0.05 eV per atom and volumes by 1.5% on average. Its competing phases and elements may have used any of our builds. Put on one zero, their energies agreed within 0.13 meV per atom in nine of ten, but about one magnetic run in fifty ended in another state."}, "notes": ["A learned potential took the relaxation's first steps, and DFT finished it. No distortion of lower symmetry was looked for, except any that an order of spins or orbitals brings, so the crystal may be unstable against one.", "The values with spin–orbit coupling rest on a further run, with no atom moved. All the others leave it out. In our tests on four compounds of Pb, formation energies lay 0.12 eV per atom below measured enthalpies on average without the coupling, and 0.03 below with it.", "The hull is built from a list of measured and predicted phases of these elements, in the same method. Most of those were relaxed by a learned potential and then loosely by DFT, which in a few left the potential's cell as it was.", "In our tests the cohesive energies of 22 transition metals missed by 0.4 eV per atom on average, and a compound carries its elements' errors in proportion.", "Without spin–orbit coupling, which lowers free atoms of Tl, Pb, Bi and Po, the cohesive energy is too high.", "The states at the Fermi level are averaged over about 0.1 eV.", "A label such as Pt1 counts that element's sites, in the structure's order.", "The formation energy is relative to ω-Zr (lower in r²SCAN than its usual form), fcc Pt and rhombohedral Bi.", "Our list of phases has no other structure of this formula, so none was compared."], "values": {"formation_energy_eV_per_atom": -0.736, "energy_above_hull_meV_per_atom": 70, "cohesive_energy_eV_per_atom": 6.13, "band_gap_eV": 0.0, "states_at_fermi_level_per_eV_per_atom": 0.32, "unenhanced_sommerfeld_coefficient_mJ_per_K2_per_mol_of_atoms": 0.76, "density_g_per_cm3": 17.72, "volume_Å3_per_atom": 16.77, "magnetic_order": "none", "formation_energy_with_spin_orbit_eV_per_atom": -0.679, "band_gap_with_spin_orbit_eV": 0.0, "states_at_fermi_level_with_spin_orbit_per_eV_per_atom": 0.27, "dimensions_of_bonding": 3, "is_polar": false, "nearest_neighbours_Å": {"Zr–Pt": 2.8, "Pt–Pt": 2.81, "Pt–Bi": 2.87}, "neighbours": {"Zr": "12 Pt (4 at 2.80, 4 at 2.85 and 4 at 2.87 Å) [cuboctahedron]", "Pt1": "4 Bi at 2.87 Å and 8 Pt at 2.98 Å [cuboctahedron]", "Pt2": "8 Pt (4 at 2.84 and 4 at 2.87 Å) and 4 Zr at 2.85 Å [cuboctahedron]", "Pt3": "8 Pt (4 at 2.81 and 4 at 2.84 Å) and 4 Zr at 2.87 Å [cuboctahedron]", "Pt4": "2 Zr at 2.80 Å, 8 Pt (2 at 2.81, 4 at 2.87 and 2 at 2.98 Å) and 2 Bi at 2.98 Å [cuboctahedron]", "Bi": "12 Pt (4 at 2.87 and 8 at 2.98 Å) [cuboctahedron]"}, "shortest_distances_of_other_pairs_Å": {"Zr–Zr": 4.0}, "lowest_mixture_of_other_formulas": [{"formula": "ZrPt3", "space_group": "P6_3/mmc", "share_of_atoms": 0.533, "formation_energy_eV_per_atom": -1.119, "structure_is_from": "the Materials Project"}, {"formula": "ZrPt8", "space_group": "I4/mmm", "share_of_atoms": 0.3, "formation_energy_eV_per_atom": -0.544, "structure_is_from": "the Materials Project"}, {"formula": "PtBi", "space_group": "P6_3/mmc", "share_of_atoms": 0.167, "formation_energy_eV_per_atom": -0.277, "structure_is_from": "the Materials Project"}], "energy_above_that_mixture_meV_per_atom": 70}, "structure": {"cell": {"a": 4.052, "c": 12.256}, "sites": [["Zr", "2g", 0, 0, 0.3369], ["Pt", "1c", 0.5, 0.5, 0], ["Pt", "2e", 0, 0.5, 0.5], ["Pt", "2h", 0.5, 0.5, 0.3373], ["Pt", "4i", 0, 0.5, 0.1788], ["Bi", "1a", 0, 0, 0]], "relaxed_in": "r²SCAN", "before_relaxation": {"source": "a calculated one from the Alexandria database", "space_group": "P4/mmm", "cell": {"a": 4.085, "c": 12.355}, "sites": [["Zr", "2g", 0, 0, 0.337], ["Pt", "1c", 0.5, 0.5, 0], ["Pt", "2e", 0, 0.5, 0.5], ["Pt", "2h", 0.5, 0.5, 0.3373], ["Pt", "4i", 0, 0.5, 0.1789], ["Bi", "1a", 0, 0, 0]]}}, "notes_on_the_results": {"notes": ["No lower state came from starting with parallel spins."]}, "run_times": {"relaxation_and_ground_state": ["The learned potential PET-MAD, first guess at the structure, which DFT may not use (12 atoms): 18 s on 4 vCPUs (AMD EPYC).", "r²SCAN single point, 5 runs (12 atoms): from 20 s (144 k-points, light settings) to 41 s (432 k-points) on 4 vCPUs (Intel Xeon), summing to 2.4 min.", "r²SCAN relaxation (12 atoms, 243 k-points, 5 steps): 7 s on 16 vCPUs (AMD EPYC).", "r²SCAN single point with band energies (12 atoms, 256 k-points, bands at 130 k-points): 21 s on 16 vCPUs (Intel Xeon).", "r²SCAN single point with density of states (12 atoms, 147 k-points, 1,176-point k-mesh for the density of states): 11 s on 16 vCPUs (Intel Xeon).", "r²SCAN+SOC single point with density of states (12 atoms, 147 k-points, 1,176-point k-mesh for the density of states): 24 s on 16 vCPUs (AMD EPYC).", "Together these used 27 vCPU-minutes."]}}